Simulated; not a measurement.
{"reaction": "Ga(CF3)3 → Ga(CF3)2 + CF3", "what": "Loss of CF3 from tris(trifluoromethyl)gallium as a radical, in the gas", "ligands": {"CF3": "trifluoromethyl"}, "about": "Each species is calculated as one uncharged molecule in vacuum, in its lowest form found, whatever its form in a real solid, liquid or vapour. Molecules are chosen to fill series, and some have never been made.", "series": ["Loss of CF3 from M(CF3)3 as a radical, in the gas", "Loss of X from GaX3 as a radical, in the gas", "Loss of CF3 from Ga(CF3)Z2 as a radical, in the gas"], "method": {"program": "The DFT code, in Gaussian basis sets, with all electrons and scalar relativity (X2C).", "structures": "Shapes, conformers and spins were searched with the learned potential OrbMol-v2. The lowest few of each spin were then relaxed in PBE0-D3(BJ), which also gave the harmonic vibrations. That used x2c-TZVPPall on C and H, and the energies' basis on other atoms.", "energies": "Single points on those structures, each with a search for lower electronic states, in x2c-TZVPPall (quadruple zeta from K on) with added diffuse functions, and with no counterpoise correction. Open shells are unrestricted, and so is a singlet where that lowers it. Each species has the spin that is lowest in ωB97M-V, which is the main method. ωB97M(2) is a double hybrid.", "CCSD(T)": "On restricted Hartree–Fock orbitals, in x2c-TZVPPall, plus MP2's change on going to x2c-QZVPPall with added diffuse functions. Hf to Hg instead have cc-pwCVTZ-PP and cc-pwCVQZ-PP, with core potentials. The valence is correlated, with any shells just under it, and the rest is frozen. It isn't extrapolated to a complete basis.", "thermal_terms": "An ideal gas at 1 bar, of rigid rotors with PBE0-D3(BJ)'s unscaled harmonic vibrations. The entropy of modes under about 100 cm⁻¹ is damped by Grimme's formula. Only one conformer counts, so entropies and free energies of floppy molecules are rough. All the methods share these terms, and the spin–orbit shift.", "charges_and_bond_orders": "Intrinsic charges and spin populations come from the DFT code's own form of intrinsic atomic orbitals, and bond orders are Wiberg–Mayer indices in similar orbitals.", "spin_orbit_coupling": "Only degenerate radicals' first-order lowering is counted, from their PBE0 orbitals, or for a free atom from the DFT code's built-in PBE atom."}, "check_against_measurements": "This reaction counts as unchecked, as the check had too few cases like it. On 36 measured main-group bond enthalpies (nearly all to H, halogens or alkyls, and none of them to Ga or In), ωB97M-V is off by a mean of 10 kJ/mol (3.1%), and passes the marks that were set beforehand.", "check_of_the_search": "Of 139 random reactions that were searched again, with 2.5 times the effort and other random starts, 0 of 263 species and 2 of 32 saddles came out over 4 kJ/mol lower. The largest fall in a barrier was 41 kJ/mol (13%). The reaction enthalpies moved by a mean of 0.1 kJ/mol (0.04%). That leaves out 1 whose repeat hadn't ended.", "products_less_reactants": {"enthalpy_at_298_K_kJ_per_mol": {"ωB97M-V": 290.7, "PBE0-D3(BJ)": 269.4, "r²SCAN-D4": 261.6, "ωB97M(2)": 292.2, "CCSD(T)": 292.5}, "agreement": "The 5 values agree on its sign. They span 31 kJ/mol, or 11% of ωB97M-V's.", "its_parts_kJ_per_mol": {"ωB97M-V electronic energy": 296.5, "spin–orbit shift": 0.0, "PBE0-D3(BJ) zero-point energy": -5.6, "heating to 298 K": -0.2}, "PBE0-D3(BJ)_entropy_at_298_K_J_per_mol_K": 190, "ωB97M-V_Gibbs_energy_at_1_bar_kJ_per_mol": {"298 K": 234, "500 K": 193, "700 K": 153}, "D3(BJ)_dispersion's_part_of_PBE0's_value_kJ_per_mol": 5.7}, "the_broken_bond_in_PBE0-D3(BJ)": {"ligand": "CF3", "distances_Å": {"Ga–C": 2.017}, "bond_order": 0.79, "relaxed_force_constant_N_per_m": 205, "ligand's_intrinsic_charge_e": -0.25, "ligand's_Bader_charge_e": -0.46, "electronic_energy_to_part_the_unrelaxed_fragments_kJ_per_mol": 297, "their_relaxation_afterwards_kJ_per_mol": {"the rest": -4, "the ligand": -17}}, "ceilings_on_the_rate": {"method": "A rough ceiling, as no path was searched: the equilibrium constant, times the rate at which the two products would rejoin if every collision of hard spheres 5 Å across did so, and at most kT/h. A barrier to rejoining, a change of spin or the need to line up makes the real rate lower, perhaps by powers of ten. It's the forward rate alone, in the high-pressure limit, so a small molecule at a reactor's pressure can be far slower, and a surface far faster. The rates aren't checked against measurements, and an error of 10 kJ/mol changes one 8-fold at 300 °C. The methods share their entropies, whose error can be tenfold too, and isn't in the spread.", "200 °C": {"log10_of_the_rate_per_s": {"ωB97M-V": -12.2, "PBE0-D3(BJ)": -9.9, "r²SCAN-D4": -9.0, "ωB97M(2)": -12.4, "CCSD(T)": -12.4}, "spread_across_methods_in_powers_of_ten": 3.4, "in_ωB97M-V": {"set_by": "the products' parting", "ΔH_kJ_per_mol": 288, "log10_of_the_prefactor_of_exp(−ΔH/RT)_per_s": 19.6}}, "300 °C": {"log10_of_the_rate_per_s": {"ωB97M-V": -6.6, "PBE0-D3(BJ)": -4.7, "r²SCAN-D4": -3.9, "ωB97M(2)": -6.7, "CCSD(T)": -6.8}, "spread_across_methods_in_powers_of_ten": 2.8, "in_ωB97M-V": {"set_by": "the products' parting", "ΔH_kJ_per_mol": 287, "log10_of_the_prefactor_of_exp(−ΔH/RT)_per_s": 19.5}}, "400 °C": {"log10_of_the_rate_per_s": {"ωB97M-V": -2.7, "PBE0-D3(BJ)": -1.0, "r²SCAN-D4": -0.4, "ωB97M(2)": -2.8, "CCSD(T)": -2.8}, "spread_across_methods_in_powers_of_ten": 2.4, "in_ωB97M-V": {"set_by": "the products' parting", "ΔH_kJ_per_mol": 285, "log10_of_the_prefactor_of_exp(−ΔH/RT)_per_s": 19.5}}}, "species": [{"species": "Ga(CF3)3", "name": "tris(trifluoromethyl)gallium", "formula": "C3F9Ga", "spin": "singlet", "starts_relaxed": {"by the learned potential": 16, "by DFT, until clearly higher": 3}, "in_PBE0-D3(BJ)": {"bonds_to_the_centre": [{"ligand": "CF3", "count": 3, "distances_Å": {"Ga–C": 2.017}, "bond_order": 0.79, "relaxed_force_constant_N_per_m": 205, "ligand's_intrinsic_charge_e": -0.25}], "angles_degrees": {"C–Ga–C": [120]}, "centre's_charge_e": {"intrinsic": 0.75, "Bader": 1.36}, "dipole_moment_D": 0.01, "highest_filled_level_eV": -9.35, "orbital_gap_eV": 6.33, "zero_point_energy_kJ_per_mol": 107.0, "entropy_at_298_K_J_per_mol_K": 499, "strongest_harmonic_infrared_bands_[cm⁻¹,km/mol]": [[335, 104], [734, 5], [1130, 675], [1141, 267], [1175, 1020]], "atoms_Å": "Ga 0.000 0.000 0.000; F -1.530 -0.304 -2.356; C -1.658 -0.497 -1.036; F -1.962 -1.794 -0.853; F -2.720 0.221 -0.632; F 0.955 -0.916 2.464; C -0.006 -0.091 2.015; F -1.168 -0.526 2.521; F 0.229 1.122 2.548; F 2.078 -0.367 -1.835; C 1.664 0.584 -0.979; F 1.431 1.694 -1.700; F 2.692 0.852 -0.162"}}, {"species": "Ga(CF3)2", "name": "bis(trifluoromethyl)gallium", "formula": "C2F6Ga", "spin": "doublet", "⟨S²⟩_in_ωB97M-V": 0.754, "starts_relaxed": {"by the learned potential": 16, "by DFT, until clearly higher": 3}, "in_PBE0-D3(BJ)": {"bonds_to_the_centre": [{"ligand": "CF3", "count": 2, "distances_Å": {"Ga–C": 2.072}, "bond_order": 0.78, "relaxed_force_constant_N_per_m": 156, "ligand's_intrinsic_charge_e": -0.25}], "angles_degrees": {"C–Ga–C": [113]}, "centre's_charge_e": {"intrinsic": 0.51, "Bader": 0.91}, "centre's_intrinsic_spin_population": 0.72, "dipole_moment_D": 2.2, "highest_filled_level_eV": -6.88, "orbital_gap_eV": 3.08, "zero_point_energy_kJ_per_mol": 69.2, "entropy_at_298_K_J_per_mol_K": 425, "strongest_harmonic_infrared_bands_[cm⁻¹,km/mol]": [[295, 32], [1097, 337], [1123, 880], [1143, 274], [1155, 119]], "atoms_Å": "Ga 0.000 0.000 0.000; F 2.670 0.299 -0.960; C 1.634 1.097 -0.648; F 2.048 1.926 0.328; F 1.380 1.852 -1.726; F 1.392 -0.996 2.285; C 0.496 -1.451 1.393; F -0.554 -1.909 2.089; F 1.052 -2.508 0.772"}}, {"species": "CF3", "name": "trifluoromethyl radical", "formula": "CF3", "smiles": "F[C](F)F", "spin": "doublet", "⟨S²⟩_in_ωB97M-V": 0.752}], "run_times": ["search over shapes, conformers and spins, with the learned potential OrbMol-v2, 3 runs (4 to 13 atoms): 13 to 45 s each on 4 vCPUs (AMD EPYC, Intel Xeon).", "PBE0-D3(BJ) relaxations and vibrations, in the DFT code (13 atoms): 589 s on 8 vCPUs (Intel Xeon).", "single points in four functionals, with PBE0's charges and bond orders, in the DFT code (13 atoms): 121 s on 8 vCPUs (AMD EPYC).", "PBE0-D3(BJ) relaxations and vibrations, in the DFT code, 2 runs (4 to 9 atoms): 25 to 870 s each on 4 vCPUs (AMD EPYC).", "single points in four functionals, with PBE0's charges and bond orders, in the DFT code, 2 runs (4 to 9 atoms): 10 to 133 s each on 4 vCPUs (AMD EPYC).", "CCSD(T) in a triple-zeta basis, and MP2 in a quadruple-zeta one, in the DFT code (13 atoms): 26 s on one H100.", "CCSD(T) in a triple-zeta basis, and MP2 in a quadruple-zeta one, in the DFT code (9 atoms): 1,024 s on 16 vCPUs (AMD EPYC).", "CCSD(T) in a triple-zeta basis, and MP2 in a quadruple-zeta one, in the DFT code (4 atoms): 17 s on 4 vCPUs (AMD EPYC).", "PBE0-D3(BJ) single points of the two unrelaxed fragments, in the DFT code (9 atoms): 16 s on 4 vCPUs (AMD EPYC)."]}